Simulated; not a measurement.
{"formula": "Tm2O2S", "space_group": "P-3m1", "property": "band gap under pressure", "method": {"name": "r²SCAN, from cells of slightly less and more volume with the shape and atoms relaxed, at 0 K", "program": "our DFT code", "known_error": "In our tests of r²SCAN on nine mostly stiff crystals without moments, the gap's dE/d ln V was on average 1.0 eV from the measured one and its dE/dP 7 meV per GPa, though a soft crystal's error per GPa can be many times that; none of those tests used our PAW files with 4f in the core."}, "notes": ["With 4f held in the core, the band edges are those of the other electrons, and the real crystal may have a 4f level between them.", "The remaining notes are on the crystal's structure and ground state.", "Tm is calculated as trivalent, with its 4f electrons held in the core, so their moment and levels are left out. Its PAW file is pslibrary's, regenerated with an added f projector that was set by agreement with VASP.", "Tm's empty 4f level may really lie below the conduction band, and narrow the gap.", "The gap in r²SCAN is usually too narrow, unless a real 4f level lies inside it."], "caution": "The crystal's structure or ground state is in some doubt; see the notes after the results.", "values": {"gap_slope_with_pressure_meV_per_GPa": 16.9, "gap_slope_with_log_volume_eV": -2.35, "least_direct_gap_slope_with_log_volume_eV": -3.45, "hydrostatic_bulk_modulus_GPa": 139}, "structure": {"cell": {"a": 3.714, "c": 6.49}, "sites": [["Tm", "2d", "1/3", "2/3", 0.284], ["O", "2d", "1/3", "2/3", 0.6289], ["S", "1a", 0, 0, 0]], "relaxed_in": "r²SCAN", "starting_structure": "a measured one from the Crystallography Open Database"}, "ground_state": {"method": "r²SCAN", "program": "our DFT code", "energy_above_hull_meV_per_atom": 0, "band_gap_eV": 3.48, "magnetic_order_without_4f_moments": "none"}, "notes_on_the_results": {"notes": ["With 2% less and more volume (steps of 0.02 in ln V), and the shape and atoms relaxed, the pressure changes by +2.90 and −2.66 GPa, which is a bulk modulus of 139 GPa. Each 1% of volume changes a by 0.32% and c by 0.35%.", "The r²SCAN gap changes by +45 meV when squeezed and by −49 meV when stretched, so dE/d ln V is −2.35 eV and dE/dP is 16.9 meV per GPa.", "The least direct gap changes by +65 meV when squeezed and by −73 meV when stretched, so its dE/d ln V is −3.45 eV and its dE/dP is 24.8 meV per GPa.", "The remaining notes are on the crystal's structure and ground state.", "Learned potentials relaxed some other structures of this formula and put them higher, and DFT didn't calculate them, so one may still be lower."]}, "run_times": {"this_property": ["Our DFT code, r²SCAN relaxation in a fixed cell, 5 runs (5 atoms, 576 k-points): from 7 s (1 step) to 12 s (4 steps) on 4 vCPUs (AMD EPYC), summing to 48 s.", "Our DFT code, r²SCAN single point with band energies, 3 runs (5 atoms, 144 k-points, bands at 39 k-points): 6 s each on 4 vCPUs (AMD EPYC), summing to 18 s.", "Together these used 4.4 vCPU-minutes."]}}